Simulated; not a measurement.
{"formula": "BaAg2", "space_group": "P6/mmm", "property": "optical response and colour of a metal", "method": {"name": "r²SCAN", "program": "dft", "known_error": "In our tests on 21 metals, its reflectance near 633 nm missed the measured one by 4 percentage points in the median, but by 19 to 28 in copper, TiN and AuAl₂, and in an earlier test by 38 in VN."}, "notes": ["The spectrum is that of independent particles, without local fields or spin–orbit coupling. The free electrons' damping isn't calculated, but taken as 0.1 eV. The transitions between bands are smeared by 0.1 eV, and their lifetimes, which would smooth peaks and dips, are left out.", "A reflectance is a flat surface's at normal incidence, and the colour is that of its mirror reflection in daylight. They and ε are means over polarisations. The film is free-standing and has that mean ε, and the sunlight is AM1.5G. The sphere is far smaller than the wavelength, and a value for a range is a mean over photon energy. The dip is the lowest clear local minimum from 390 to 750 nm, and its place is only rough.", "r²SCAN puts the filled d bands of Ag too high, so any transitions from them begin too low, in a true metal by some tenths of an eV.", "The lowest plasmon is taken as the first energy at which ε₁ rises through zero with an ε₂ under 2, or under 5 if that zero is sharp. The strongest peak of energy loss can lie far higher."], "structure": {"cell": {"a": 4.859, "c": 4.363}, "sites": [["Ba", "1a", 0, 0, 0], ["Ag", "2d", "1/3", "2/3", 0.5]], "relaxed_in": "r²SCAN", "starting_structure": "a calculated one from the Alexandria database"}, "values": {"unscreened_plasma_energy_of_free_electrons_eV": 4.06, "least_unscreened_plasma_energy_over_polarisations_eV": 3.26, "polarisation_of_plasmon_and_onset": "across c", "lowest_plasmon_eV": 7.62, "interband_onset_eV": null, "reflectance_percent": {"450 nm": 52, "550 nm": 58, "633 nm": 59, "650 nm": 59}, "permittivity_at_633_nm": {"ε1": -7.7, "ε2": 12}, "dip_in_reflectance": {"wavelength_nm": 400, "reflectance_percent": 44}, "interband_ε2": {"0.5 eV": 25, "0.75 eV": 27, "1 eV": 16, "1.25 eV": 17, "1.5 eV": 23, "2 eV": 11, "3 eV": 4.8, "5 eV": 3.2}, "plasmonic_quality_−ε1/ε2_at_633_nm": 0.63, "colour_CIELAB": {"L*": 81, "a*": -3, "b*": 6, "C*": 6}, "sunlight_absorbed_by_an_opaque_piece_percent": 43, "daylight_through_a_10_nm_film_percent": 41, "width_of_hyperbolic_range_eV": 0.0, "absorption_of_a_small_sphere_in_water_um2_per_um3": {"400 to 700 nm": 35, "700 to 1350 nm": 7.7}, "mean_interband_ε2_from_800_to_2500_nm": 21}, "ground_state": {"method": "r²SCAN", "program": "dft", "energy_above_hull_meV_per_atom": 0, "magnetic_order": "none"}, "notes_on_the_results": {"notes": ["The free electrons' plasma energy is 4.06 eV (4.4 across c and 3.3 along c). The plasmon is given for light polarised across c, where the crystal conducts best. That polarisation's ε₁ first rises through zero at 1.28 eV, but with an ε₂ of 21 that is too damped to count as a plasmon. The lowest zero that is sharp, or has little loss, is the plasmon at 7.62 eV. By axis, the lowest plasmons are: 7.62 eV (a zero at 1.28 eV is too damped) across c and 7.77 eV (a zero at 1.48 eV is too damped) along c.", "Up to 8 eV, the mean ε₂ of the transitions between bands has local peaks of 28 at 0.6 eV, 23 at 1.5 eV, 5.6 at 3.1 eV and 4.4 at 5.6 eV. For light polarised across c, the ε₂ of the transitions between bands is already over 1 at 0.3 eV, the lowest energy that is looked at, so no onset is given. A clear window, in which it stays under 1 just above the plasmon, is looked for only where the plasmon lies under 5 eV.", "At 633 nm, by axis, ε is −11 + 14i across c and −0.45 + 8.9i along c. Depending on the polarisation, it reflects 68% across c and 41% along c, a contrast of 26 points by the unrounded values.", "Between 0.5 and 5 eV, a small sphere of it in water absorbs with its most prominent peak at 3.36 eV, where its cross-section for each volume is 93 μm² per μm³ and ε is −2.4 + 2.8i for the polarisation that absorbs most. The sphere's plasmon needs ε₁ near −3.5 and a small ε₂.", "From 2.53 eV to 3.18 eV, ε₁ is negative for one polarisation and positive for another, and that is the widest of several such stretches. But to count as hyperbolic it has to be larger in size than ε₂ in both, and no such range is 0.05 eV wide. Within that stretch it comes nearest at 2.88 eV, where ε is −4.1 + 3.5i across c and 3.2 + 5.6i along c."]}, "run_times": {"this_property": ["r²SCAN single point with independent-particle optics (3 atoms, 810 k-points, 55 bands, k·p interpolation between the k-points): 19 s on 4 vCPUs (AMD EPYC)."]}}